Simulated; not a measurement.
{"formula": "Li2CuInF8", "space_group": "Cmmm", "property": "refractive index and optical absorption", "method": {"name": "r²SCAN by independent particles, moved to HSE06's gap, without excitons, local fields, phonons or spin–orbit coupling", "program": "dft", "known_error": "We have no test on magnets, and in our tests on 54 other crystals with direct gaps over 1.2 eV, it missed the refractive index measured below the gap by 3% on average."}, "notes": ["Spin–orbit coupling, which is left out, may change the gap and this spectrum.", "The onsets share the error of HSE06's gap. In our tests on 44 magnetic insulators of 3d metals, HSE06 missed the measured gap, mostly an edge of absorption, by 0.7 eV on average, and was usually too wide.", "The remaining notes are on the crystal's structure and ground state.", "r²SCAN can choose the wrong magnetic order, or give one to a crystal that really has none."], "caution": "Some of these results are doubtful; see the notes after them.", "values": {"refractive_index_at_long_wavelengths": 1.57, "electronic_permittivity": 2.48, "refractive_index_at_589_nm": 1.61, "refractive_index_at_589_nm_by_polarisation": {"along a": 1.66, "along b": 1.55, "along c": 1.62}, "birefringence_at_long_wavelengths": 0.089, "birefringence_at_589_nm": 0.108, "abbe_number": 22, "onset_of_direct_absorption_at_1_per_μm_eV": 3.96, "onset_above_band_gap_eV": 0.37, "onset_of_direct_absorption_at_10_per_μm_eV": 4.14, "direct_absorption_at_589_nm_per_μm": 0, "efficiency_of_an_ideal_solar_cell_0.5_μm_thick_by_direct_absorption_percent": 0.2}, "structure": {"cell": {"a": 6.475, "b": 6.635, "c": 6.235}, "sites": [["Li", "4k", 0, 0, 0.2363], ["Cu", "2b", 0.5, 0, 0], ["In", "2c", 0.5, 0, 0.5], ["F", "4g", 0.2117, 0, 0], ["F", "4h", 0.1896, 0, 0.5], ["F", "8n", 0, 0.3067, 0.228]], "relaxed_in": "r²SCAN", "starting_structure": "a calculated one from the Alexandria database"}, "ground_state": {"method": "r²SCAN", "program": "dft", "energy_above_hull_meV_per_atom": 30, "magnetic_order": "antiferromagnetic"}, "notes_on_the_results": {"notes": ["Every transition is moved up by 1.95 eV, which makes the least direct gap 3.62 eV, as in HSE06. The band gap in HSE06 is 3.59 eV, and without phonons nothing is absorbed between the two.", "The transition across r²SCAN's least direct gap is forbidden or nearly so: its Kane energy 2|p|²/m is under 0.01 eV. No transition at that point up to 3.0 eV higher has a mean Kane energy of 1 eV.", "Direct absorption that is under 1 per μm, but can still matter in a thick piece, begins at the least direct gap of 3.62 eV.", "Some polarisation reaches 1 per μm at 3.89 eV, and at 4.20 eV all of them do, a spread of 0.31 eV. By axis, it is first reached at 4.12 eV along a, 4.20 eV along b and 3.89 eV along c.", "Up to 11 eV, the mean ε₂, smoothed by 0.1 eV, has 5 peaks, of which the lowest in energy and the most prominent are 1.5 at 4.2 eV, 1.8 at 5.1 eV, 1.5 at 5.9 eV and 1.9 at 6.7 eV.", "The shift exceeds the gap that it corrects, so the strength of the absorption near the edge is uncertain. Where that absorption is strong, the index is uncertain too, even at long wavelengths. In a magnet one shift for all transitions is crude, and those within an ion's own shell, which colour many such crystals, are missing.", "The order of its spins splits polarisations that the given structure makes alike, so the spread of the onsets is unsure, and the birefringence may owe something to that order.", "The remaining notes are on the crystal's structure and ground state.", "Without a U, the gap in r²SCAN of a compound with moments on an open d shell can be several times too narrow."]}, "run_times": {"this_property": ["HSE06 single point with band energies (24 atoms, 30 k-points, bands at 9 k-points, spin-polarised): 69 s on 16 vCPUs (Intel Xeon).", "r²SCAN single point with independent-particle optics (24 atoms, 150 k-points, 157 bands, k·p interpolation between the k-points, spin-polarised): 2.5 min on 16 vCPUs (Intel Xeon).", "r²SCAN single point with independent-particle optics (24 atoms, 150 k-points, 1 k-point for the optics, 33 empty bands, spin-polarised): 32 s on 16 vCPUs (Intel Xeon).", "Together these used 66 vCPU-minutes."]}}